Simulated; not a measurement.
{"material": "amorphous SiO₂/largely crystalline HfO₂ with an oxide layer of 50% Ag and 50% Sn", "family": "dipole layers between amorphous silica and largely crystalline hafnia", "design": {"dopant": "Ag", "codopant": "Sn", "share": 50}, "added_cations_1e14_per_cm2": {"Ag": 3.63, "Sn": 3.63}, "method": "Learned potentials made this structure. NEP89 quenched the two films, and PET-MAD relaxed them, and then, with every mass set to 25 u, melted the middle of the stack at 5000 K, held it at 3200 K for 4.5 ps, cooled it to 1400 K in 9 ps and then to 100 K, and relaxed it. r²SCAN at 500 eV (PAW, Γ point, dipole correction) then relaxed it for up to 12 steps, towards 0.12 eV/Å. Atoms tagged 0 stayed where the potentials put them, and those tagged 2 moved as one body. The undoped stacks' and crystalline oxides' values were calculated beforehand in the DFT code, with the same PAW files. A threshold shift is the vacuum step of a blank, which is the same stack with a layer of HfO₂, less this stack's.", "check_against_measurements": "This method missed its check: for six elements, differences between mean shifts were 0.32 V off, where 0.25 was allowed and predicting no change gives 0.44. That supports a large change's direction, and not its size. The other quantities are unchecked. No measured shift was compared for Ag. No measured shift was compared for Sn.", "limits": "There is no silicon channel, gate metal or fixed charge, and the layer was put at the interface by hand. The potentials have no explicit long-range electrostatics. PET-MAD's energies favour large dipoles more than r²SCAN's do, so it probably exaggerates differences between layers. The slab's free faces can set its gap. The melt's height is fixed by an assumed volume for each oxide, which the added thickness mostly repeats.", "note": "This is one small glass. Its step scatters from glass to glass by 0.6 to 1.2 V, depending on the layer, so only the mean of many is a prediction. A state's shares are as the DFT code divides it among the atoms, and another division would give other shares.", "zero_of_the_shifts": "The blank only adds HfO₂ to HfO₂, which should shift nothing, yet its vacuum step lies 0.26 ± 0.05 V from that of the stack with no layer, for an unknown cause. So the zero of these shifts is unsure by about that much, and those from the blank were mostly more negative than the measured ones.", "threshold_shift_of_all_cells_V": {"mean": -0.548, "standard_error": 0.089, "cells": 108, "mean_from_the_stack_with_no_layer": -0.274}, "r2SCAN": {"vacuum_step_hafnia_less_silica_eV": -2.057, "slab_gap_eV": 1.513, "highest_filled_state_shares": {"O": 0.39, "Si": 0.02, "Hf": 0.0, "Sn": 0.0, "Ag": 0.58}, "lowest_empty_state_shares": {"O": 0.58, "Si": 0.02, "Hf": 0.06, "Sn": 0.25, "Ag": 0.09}, "threshold_shift_V": 0.203, "largest_force_left_eV_per_angstrom": 0.381, "dopants": {"Ag": {"effective_coordination_number": 3.73, "oxygen_bond_angstrom": 2.361, "share_of_its_oxygens_on_Si": 0.73, "share_of_its_oxygens_on_Hf": 0.4}, "Sn": {"effective_coordination_number": 4.85, "oxygen_bond_angstrom": 2.024, "share_of_its_oxygens_on_Si": 0.25, "share_of_its_oxygens_on_Hf": 0.69}}, "Si_O_Si_bridges": 43, "oxygens_on_one_Si": 11, "O_O_bonds": 0}, "structure_from_the_learned_potentials": {"cell_angstrom": [10.5, 10.5, 29.0], "elements": "O O O O O O O O O O Si O O Si O Si O Si Si Si O O Si O Si Si O O O O O O O O O Si Si Si Si O O O O Si Si Si Si O O O O O O Si O Si Si Si O Si Si O O O Si O O O O O O O Hf O O Hf O O O Hf Hf O Hf O Hf Hf Hf Hf O Hf O O Hf O O O Hf Hf Hf O O O O O O O O O O O O Hf Hf O Hf Hf O O O Hf O O Hf O O O O O Hf O O O O O O Hf O O Hf O O O O Hf Sn Ag O O O Sn Sn Ag O O Ag O O O O Ag O Sn", "tags": "000000101001100110010111001110000001011111110011010100101011101010111111111211222211112211212122112222211112221211221211111121212122122122112222111111111111111111", "positions_angstrom": [[5.554, 1.892, 6.303], [6.562, 4.452, 5.795], [10.26, 9.547, 7.74], [0.335, 1.472, 8.859], [4.855, 10.169, 7.668], [3.696, 0.195, 5.327], [8.912, 1.813, 11.421], [0.95, 10.071, 5.414], [4.858, 3.18, 13.951], [6.982, 8.707, 7.768], [5.445, 3.518, 6.597], [6.424, 7.526, 18.067], [4.493, 1.038, 11.594], [2.313, 3.588, 6.231], [0.058, 5.784, 8.006], [3.816, 7.324, 9.933], [2.022, 1.943, 12.224], [0.138, 5.9, 6.392], [1.889, 1.726, 8.463], [3.289, 7.988, 12.724], [4.656, 7.613, 8.573], [2.694, 8.46, 9.738], [4.145, 2.347, 15.105], [8.035, 3.606, 9.434], [2.177, 0.62, 5.787], [10.296, 10.442, 9.069], [6.517, 1.839, 10.331], [1.741, 8.18, 12.162], [7.065, 10.432, 11.896], [8.821, 9.131, 5.71], [3.919, 3.954, 6.139], [5.776, 3.847, 8.187], [0.394, 7.495, 6.042], [2.238, 0.575, 7.395], [6.264, 9.827, 5.527], [5.85, 0.481, 10.946], [7.304, 8.705, 6.155], [3.21, 1.979, 11.18], [0.016, 5.795, 9.658], [2.445, 5.498, 12.368], [8.845, 10.316, 9.841], [6.564, 5.62, 10.304], [4.295, 7.542, 11.513], [2.565, 4.857, 10.9], [7.601, 5.665, 6.237], [6.919, 4.729, 8.991], [8.611, 0.203, 11.42], [3.588, 7.38, 14.259], [7.612, 5.646, 7.86], [1.053, 4.683, 10.236], [9.173, 5.46, 5.791], [9.481, 10.038, 12.597], [2.057, 3.175, 7.778], [10.387, 9.056, 6.198], [0.731, 9.893, 10.29], [5.102, 0.3, 6.183], [7.992, 6.648, 14.283], [5.566, 8.991, 8.533], [7.605, 3.926, 11.949], [1.345, 8.452, 10.597], [7.776, 2.758, 10.786], [7.103, 7.134, 5.7], [9.08, 5.491, 14.651], [1.957, 2.213, 5.365], [7.782, 5.48, 11.42], [1.336, 4.87, 5.881], [5.649, 9.683, 9.984], [7.608, 6.442, 12.696], [3.531, 3.554, 10.905], [9.142, 5.674, 10.555], [2.85, 1.434, 9.692], [0.387, 7.313, 10.046], [8.55, 2.728, 18.385], [0.631, 3.584, 16.144], [3.575, 9.577, 13.161], [1.391, 7.12, 22.141], [10.228, 8.638, 18.364], [8.374, 1.554, 20.047], [8.391, 5.754, 23.616], [10.141, 4.455, 23.245], [4.894, 1.871, 22.144], [4.894, 5.752, 23.613], [10.127, 5.967, 19.364], [8.338, 3.492, 16.568], [5.248, 6.914, 16.604], [9.018, 10.04, 14.56], [6.639, 9.704, 23.243], [6.644, 4.458, 23.244], [4.664, 0.741, 15.225], [6.474, 0.271, 19.628], [6.64, 8.231, 21.851], [2.692, 1.359, 17.734], [1.39, 1.869, 22.145], [1.299, 1.405, 20.098], [1.39, 8.56, 23.666], [8.389, 0.502, 23.62], [3.12, 0.526, 19.454], [10.325, 0.094, 19.549], [10.139, 9.706, 23.244], [3.142, 2.981, 21.859], [10.141, 2.981, 21.857], [8.388, 8.561, 23.663], [4.895, 3.311, 23.67], [1.992, 9.317, 16.24], [8.003, 9.592, 16.539], [4.963, 6.712, 20.098], [4.917, 1.82, 19.954], [4.888, 0.502, 23.616], [10.141, 8.231, 21.854], [3.141, 8.232, 21.854], [4.816, 9.864, 19.184], [8.391, 7.119, 22.138], [3.303, 5.879, 19.414], [10.063, 1.286, 17.961], [4.89, 7.12, 22.139], [3.142, 4.455, 23.246], [0.065, 0.501, 15.264], [1.392, 5.75, 23.614], [1.475, 6.746, 19.897], [6.681, 5.881, 19.407], [8.119, 9.608, 19.412], [3.367, 3.987, 19.148], [8.308, 8.274, 17.954], [9.864, 4.098, 18.985], [8.392, 3.312, 23.67], [8.394, 6.9, 20.013], [10.138, 5.702, 21.658], [0.653, 6.215, 17.483], [8.391, 1.869, 22.145], [6.897, 3.884, 19.133], [1.39, 3.309, 23.673], [3.134, 0.453, 21.659], [5.23, 5.316, 17.908], [3.141, 5.704, 21.659], [10.137, 0.453, 21.66], [5.033, 3.234, 18.373], [4.891, 8.56, 23.667], [6.638, 0.454, 21.659], [1.139, 1.714, 16.463], [6.623, 1.376, 17.843], [1.388, 0.501, 23.618], [6.643, 5.703, 21.656], [6.644, 2.982, 21.856], [3.14, 9.707, 23.244], [1.591, 8.09, 17.776], [1.61, 3.751, 13.575], [2.558, 2.068, 15.045], [6.632, 6.509, 15.225], [4.688, 2.949, 16.508], [6.382, 0.24, 16.169], [9.749, 4.956, 16.422], [4.153, 5.212, 14.008], [5.222, 8.957, 16.148], [3.345, 7.097, 17.686], [7.172, 3.312, 14.468], [3.296, 5.828, 9.807], [8.692, 8.068, 14.532], [8.641, 6.167, 17.737], [1.761, 9.548, 19.224], [1.248, 0.159, 13.095], [7.511, 0.829, 14.669], [3.575, 9.444, 15.104]]}, "structure_after_r2SCAN": {"cell_angstrom": [10.5, 10.5, 29.0], "elements": "O O O O O O O O O O Si O O Si O Si O Si Si Si O O Si O Si Si O O O O O O O O O Si Si Si Si O O O O Si Si Si Si O O O O O O Si O Si Si Si O Si Si O O O Si O O O O O O O Hf O O Hf O O O Hf Hf O Hf O Hf Hf Hf Hf O Hf O O Hf O O O Hf Hf Hf O O O O O O O O O O O O Hf Hf O Hf Hf O O O Hf O O Hf O O O O O Hf O O O O O O Hf O O Hf O O O O Hf Sn Ag O O O Sn Sn Ag O O Ag O O O O Ag O Sn", "tags": "000000101001100110010111001110000001011111110011010100101011101010111111111211222211112211212122112222211112221211221211111121212122122122112222111111111111111111", "positions_angstrom": [[5.554, 1.892, 6.303], [6.562, 4.452, 5.795], [10.26, 9.547, 7.74], [0.335, 1.472, 8.859], [4.855, 10.169, 7.668], [3.696, 0.195, 5.327], [8.776, 1.746, 11.479], [0.95, 10.071, 5.414], [5.071, 2.867, 13.85], [6.982, 8.707, 7.768], [5.445, 3.518, 6.597], [6.744, 7.04, 17.987], [4.351, 0.869, 11.686], [2.313, 3.588, 6.231], [0.058, 5.784, 8.006], [3.778, 7.144, 9.806], [1.841, 1.811, 12.185], [0.138, 5.9, 6.392], [1.889, 1.726, 8.463], [3.156, 7.39, 12.564], [4.656, 7.613, 8.573], [2.392, 7.92, 9.492], [4.481, 1.825, 14.903], [7.922, 3.503, 9.451], [2.177, 0.62, 5.787], [10.296, 10.442, 9.069], [6.344, 1.804, 10.44], [1.613, 7.894, 12.009], [6.999, 10.344, 11.912], [8.821, 9.131, 5.71], [3.919, 3.954, 6.139], [5.776, 3.847, 8.187], [0.394, 7.495, 6.042], [2.238, 0.575, 7.395], [6.264, 9.827, 5.527], [5.746, 0.399, 11.013], [7.304, 8.705, 6.155], [3.117, 1.878, 11.246], [-0.016, 5.801, 9.647], [2.756, 5.687, 12.282], [8.857, 10.31, 9.852], [6.645, 5.64, 10.315], [4.242, 7.491, 11.327], [2.718, 4.849, 10.864], [7.601, 5.665, 6.237], [6.919, 4.729, 8.991], [8.545, 0.125, 11.431], [3.805, 6.924, 14.164], [7.612, 5.646, 7.86], [1.187, 4.885, 10.284], [9.173, 5.46, 5.791], [9.455, 9.87, 12.519], [2.057, 3.175, 7.778], [10.387, 9.056, 6.198], [0.822, 9.824, 10.195], [5.102, 0.3, 6.183], [8.381, 6.35, 14.249], [5.566, 8.991, 8.533], [7.494, 3.862, 11.974], [1.181, 8.281, 10.492], [7.643, 2.687, 10.817], [7.103, 7.134, 5.7], [9.382, 5.082, 14.507], [1.957, 2.213, 5.365], [7.846, 5.374, 11.417], [1.336, 4.87, 5.881], [5.604, 9.662, 9.987], [7.871, 6.344, 12.696], [3.484, 3.471, 11.178], [9.213, 5.349, 10.566], [2.867, 1.489, 9.693], [-0.058, 7.375, 10.028], [8.874, 2.192, 18.232], [0.98, 3.164, 15.992], [3.398, 9.047, 13.093], [1.718, 6.529, 21.987], [10.523, 8.165, 18.145], [8.736, 0.984, 19.894], [8.717, 5.164, 23.463], [10.468, 3.864, 23.092], [5.22, 1.28, 21.99], [5.22, 5.161, 23.459], [10.437, 5.432, 19.215], [8.684, 2.999, 16.435], [5.562, 6.483, 16.518], [9.317, 9.702, 14.502], [6.966, 9.113, 23.089], [6.97, 3.868, 23.09], [4.998, 0.212, 14.801], [6.799, -0.297, 19.472], [6.966, 7.64, 21.697], [3.052, 0.84, 17.599], [1.717, 1.278, 21.991], [1.621, 0.854, 19.946], [1.716, 7.969, 23.512], [8.716, -0.089, 23.466], [3.436, -0.032, 19.304], [10.625, -0.438, 19.38], [10.466, 9.115, 23.09], [3.468, 2.39, 21.706], [10.468, 2.39, 21.704], [8.714, 7.97, 23.509], [5.221, 2.72, 23.516], [2.289, 8.832, 16.146], [8.17, 9.158, 16.364], [5.276, 6.114, 19.938], [5.236, 1.283, 19.799], [5.214, -0.089, 23.462], [10.468, 7.64, 21.7], [3.468, 7.642, 21.7], [5.134, 9.309, 19.076], [8.717, 6.528, 21.985], [3.602, 5.332, 19.259], [10.412, 0.797, 17.816], [5.217, 6.529, 21.985], [3.469, 3.864, 23.092], [0.39, 0.111, 15.166], [1.718, 5.16, 23.46], [1.785, 6.186, 19.769], [7.013, 5.342, 19.237], [8.423, 9.049, 19.198], [3.712, 3.456, 18.927], [8.609, 7.779, 17.684], [10.169, 3.572, 18.851], [8.718, 2.721, 23.516], [8.712, 6.33, 19.878], [10.465, 5.112, 21.504], [0.97, 5.709, 17.343], [8.718, 1.278, 21.992], [7.216, 3.338, 18.99], [1.717, 2.718, 23.519], [3.46, -0.138, 21.505], [5.605, 4.773, 17.673], [3.468, 5.113, 21.506], [10.463, -0.138, 21.506], [5.386, 2.685, 18.2], [5.217, 7.969, 23.513], [6.965, -0.137, 21.506], [1.488, 1.27, 16.346], [6.976, 0.862, 17.745], [1.714, -0.09, 23.464], [6.969, 5.113, 21.502], [6.97, 2.391, 21.702], [3.466, 9.116, 23.09], [1.89, 7.575, 17.616], [1.726, 3.474, 13.658], [2.897, 1.612, 14.955], [7.049, 6.24, 15.22], [5.198, 2.182, 16.334], [6.591, -0.129, 16.003], [10.042, 4.479, 16.267], [4.387, 4.841, 14.027], [5.448, 8.556, 16.094], [3.652, 6.577, 17.57], [7.491, 2.938, 14.295], [3.606, 5.545, 9.701], [9.221, 7.682, 14.573], [8.959, 5.662, 17.585], [2.07, 8.995, 19.093], [1.457, -0.195, 12.905], [7.855, 0.556, 14.665], [3.836, 8.908, 14.946]]}, "run_times": ["melt and quench of 2 cells with the learned potential PET-MAD, 64 runs (162 atoms): 2,588 to 4,811 s each on 4 vCPUs (AMD EPYC, Intel Xeon).", "r²SCAN relaxation, 127 runs (162 atoms): 123 to 1,212 s each on 16 vCPUs (AMD EPYC, Intel Xeon).", "HSE06 single point, 3 runs (162 atoms): 427 to 565 s each on 16 vCPUs (AMD EPYC)."]}